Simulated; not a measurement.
{"series": "surface segregation, as its sublattice changes (dopant: Si; crystal: GaAs; face: (111)B-2×2; cover: none)", "what_changes": "its sublattice", "about": "These values are gathered from the members' own records, and the series may have further members that aren't given here. A pair of members is compared in the methods that have both. The methods disagree on it if two put it in opposite orders, each by more than any stated margin, and it's otherwise too close to tell if one is within that margin. Signs are counted likewise. A percentage is null where the mean size is within the margin. Agreement between methods doesn't show that they're right.", "quantities": [{"quantity": "the segregation energy from a deep layer to the lowest site in the outermost layer of the atoms that it replaces, with any cover left in place, in eV", "methods_and_checks": ["Plane-wave PAW DFT on slabs in the DFT code, with no zero-point terms. The structures were relaxed with r²SCAN+rVV10, and any other method is a single point on those. This sort of step missed our check against measurements. Against 6 measured segregation enthalpies on Si(001) and Ge(001), r²SCAN+rVV10 was off by 0.29 eV on average (53% of their mean size), and too low in 4. On the same structures the error was 0.30 eV (53%) in HSE06-D3(BJ), 0.26 eV (47%) in rev-vdW-DF2, 0.28 eV (51%) in RPBE. Of 9 differences over 0.3 eV between those cases, r²SCAN+rVV10 had the right sign in 8, and was off by 0.39 eV (72%) on average. The references are all one laboratory's, from growth that may not have reached equilibrium, and no compound was checked. RPBE has no dispersion term, so can put a state that dispersion binds, as it does a large adsorbed molecule, far too high. The methods' agreement is therefore also counted without it. "], "members": [{"member": "anion sites", "r²SCAN+rVV10": -0.38, "HSE06-D3(BJ)": -0.73, "rev-vdW-DF2": 0.03, "RPBE": 0.02}, {"member": "cation sites", "note": "Its own record lists a doubt. The program warned of one of its states in rev-vdW-DF2 and RPBE.", "r²SCAN+rVV10": -0.41, "HSE06-D3(BJ)": -0.5, "rev-vdW-DF2": -0.17, "RPBE": -0.24}], "agreement": {"margin": 0.03, "all methods but RPBE": {"on_each_member's_sign": {"agree": 1, "disagree": 0, "too_close_to_tell": 1}, "on_each_pair's_order": {"agree": 0, "disagree": 1}}, "all methods": {"on_each_member's_sign": {"agree": 1, "disagree": 0, "too_close_to_tell": 1}, "on_each_pair's_order": {"agree": 0, "disagree": 1}}, "HSE06-D3(BJ) against r²SCAN+rVV10": {"on_each_member's_sign": {"agree": 2, "disagree": 0}, "on_each_pair's_order": {"agree": 0, "disagree": 0, "too_close_to_tell": 1}, "mean_difference": -0.22, "mean_absolute_difference_as_percent_of_the_mean_size": 55.7, "mean_absolute_difference_in_changes_between_members_as_percent_of_their_mean_size": null}, "rev-vdW-DF2 against r²SCAN+rVV10": {"on_each_member's_sign": {"agree": 1, "disagree": 0, "too_close_to_tell": 1}, "on_each_pair's_order": {"agree": 0, "disagree": 0, "too_close_to_tell": 1}, "mean_difference": 0.325, "mean_absolute_difference_as_percent_of_the_mean_size": 82.3, "mean_absolute_difference_in_changes_between_members_as_percent_of_their_mean_size": null}, "RPBE against r²SCAN+rVV10": {"on_each_member's_sign": {"agree": 1, "disagree": 0, "too_close_to_tell": 1}, "on_each_pair's_order": {"agree": 0, "disagree": 0, "too_close_to_tell": 1}, "mean_difference": 0.285, "mean_absolute_difference_as_percent_of_the_mean_size": 72.2, "mean_absolute_difference_in_changes_between_members_as_percent_of_their_mean_size": null}}}, {"quantity": "the segregation energy from a deep layer to the lowest site in the second outermost layer of the atoms that it replaces, with any cover left in place, in eV", "methods_and_checks": ["Plane-wave PAW DFT on slabs in the DFT code, with no zero-point terms. The structures were relaxed with r²SCAN+rVV10, and any other method is a single point on those. This sort of step missed our check against measurements. Against 6 measured segregation enthalpies on Si(001) and Ge(001), r²SCAN+rVV10 was off by 0.29 eV on average (53% of their mean size), and too low in 4. On the same structures the error was 0.30 eV (53%) in HSE06-D3(BJ), 0.26 eV (47%) in rev-vdW-DF2, 0.28 eV (51%) in RPBE. Of 9 differences over 0.3 eV between those cases, r²SCAN+rVV10 had the right sign in 8, and was off by 0.39 eV (72%) on average. The references are all one laboratory's, from growth that may not have reached equilibrium, and no compound was checked. RPBE has no dispersion term, so can put a state that dispersion binds, as it does a large adsorbed molecule, far too high. The methods' agreement is therefore also counted without it. "], "members": [{"member": "anion sites", "r²SCAN+rVV10": -0.13, "HSE06-D3(BJ)": -0.16, "rev-vdW-DF2": -0.07, "RPBE": -0.1}, {"member": "cation sites", "note": "Its own record lists a doubt.", "r²SCAN+rVV10": -0.01, "HSE06-D3(BJ)": 0.0, "rev-vdW-DF2": 0.03, "RPBE": 0.01}], "agreement": {"margin": 0.03, "all methods but RPBE": {"on_each_member's_sign": {"agree": 1, "disagree": 0, "too_close_to_tell": 1}, "on_each_pair's_order": {"agree": 1, "disagree": 0}}, "all methods": {"on_each_member's_sign": {"agree": 1, "disagree": 0, "too_close_to_tell": 1}, "on_each_pair's_order": {"agree": 1, "disagree": 0}}, "HSE06-D3(BJ) against r²SCAN+rVV10": {"on_each_member's_sign": {"agree": 1, "disagree": 0, "too_close_to_tell": 1}, "on_each_pair's_order": {"agree": 1, "disagree": 0}, "mean_difference": -0.01, "mean_absolute_difference_as_percent_of_the_mean_size": 28.6, "mean_absolute_difference_in_changes_between_members_as_percent_of_their_mean_size": 33.3}, "rev-vdW-DF2 against r²SCAN+rVV10": {"on_each_member's_sign": {"agree": 1, "disagree": 0, "too_close_to_tell": 1}, "on_each_pair's_order": {"agree": 1, "disagree": 0}, "mean_difference": 0.05, "mean_absolute_difference_as_percent_of_the_mean_size": 71.4, "mean_absolute_difference_in_changes_between_members_as_percent_of_their_mean_size": 16.7}, "RPBE against r²SCAN+rVV10": {"on_each_member's_sign": {"agree": 1, "disagree": 0, "too_close_to_tell": 1}, "on_each_pair's_order": {"agree": 1, "disagree": 0}, "mean_difference": 0.025, "mean_absolute_difference_as_percent_of_the_mean_size": 35.7, "mean_absolute_difference_in_changes_between_members_as_percent_of_their_mean_size": 8.3}}}]}